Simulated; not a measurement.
{"formula": "USbS", "space_group": "P4/nmm", "property": "Mössbauer parameters", "of": {"nucleus": "121Sb"}, "method": {"name": "r²SCAN", "program": "dft", "known_error": "In our tests its isomer shifts missed 16 measured ones by 0.5 mm/s on average, and its quadrupole couplings missed 83 measured ones of various elements, three of them Sb's, by 10% in the median."}, "notes": ["The parameters are for atoms at rest. Velocities are for the γ ray of 37.13 keV. The coupling is eQVzz, for the ground level's tabulated quadrupole moment Q of −543 mb (Stone, IAEA, INDC(NDS)-0833, 2021).", "The hyperfine field rests on the calculated magnetic order, leaves out its orbital and dipolar parts, and isn't given as a value. At Sb in Pd₂MnSb it was 15% too large (Phys. Rev. C 13, OSTI 7362589).", "The isomer shift is against InSb, from the density at the nucleus by a straight line that is fitted to the measured shifts of 16 sites. In our tests that line put InSb itself at +0.47 mm/s, and not at zero. How well it ranks similar crystals hasn't been tested.", "Spin–orbit coupling is left out, which can move the gradients at and beside U and Sb. In our tests it moved some heavy elements' by next to nothing, and Bi's in Bi₂Se₃ by over half.", "The gradients are those of the magnetic state, whose order, uneven filling of the orbitals or slight distortion can give a site a gradient or an asymmetry that the structure's symmetry forbids.", "The remaining notes are on the crystal's structure and ground state.", "A partly filled 5f shell has several states in r²SCAN, and a calculation can end in one that is up to 0.1 eV per atom above the lowest, with another gap and another ranking of the magnetic orders. In our tests, r²SCAN's volumes for metals with moments on uranium ran from 4% too small to 7% too large.", "DFT can miss strong correlation in the 5f bands of uranium, so the real states at the Fermi level may be quite different.", "r²SCAN can give a metal moments that are too large, or that the real one lacks, and can choose the wrong order."], "caution": "The crystal's structure or ground state is in some doubt; see the notes after the results.", "structure": {"origin_choice": 2, "cell": {"a": 4.13, "c": 8.695}, "sites": [["U", "2c", 0.25, 0.25, 0.3016], ["Sb", "2a", 0.75, 0.25, 0], ["S", "2c", 0.25, 0.25, 0.6278]], "relaxed_in": "r²SCAN", "starting_structure": "a calculated one from the Materials Project"}, "values": {"sites": {"Sb": {"isomer_shift_mm_per_s": -0.67, "quadrupole_coupling_mm_per_s": 16.17, "Vzz_1e21_V_per_m2": -36.9, "asymmetry": 0, "Vzz_axis": "along c", "contact_hyperfine_field_T": null}}}, "ground_state": {"method": "r²SCAN", "program": "dft", "energy_above_hull_meV_per_atom": 0, "magnetic_order": "ferromagnetic", "kind_of_order_is_decided_in_this_method": false}, "notes_on_the_results": {"notes": ["At Sb the calculation gives a contact hyperfine field of −9.2 T, counted as positive along the crystal's net spin moment.", "By Löwdin's projections, Sb's valence shell holds 1.58 s and 3.34 p electrons, of which the p orbital along the axis of Vzz holds 1.35 electrons, and the two across it 1.00 each on average. These counts move charge from anions to cations, so they compare only between sites with like neighbours, and to about 0.03 electron. In our tests such counts followed large changes of a gradient, but not always those of about 10%. In a few test crystals an s electron was worth about −19 mm/s of shift, and a p electron +1.", "The remaining notes are on the crystal's structure and ground state.", "The ground state's moments on uranium are the spins alone, without the orbital moments that spin–orbit coupling brings. The real moments on uranium, and their order, may be quite different, and in many such metals they vanish.", "The magnetic order is undecided, since the lowest states are too close to rank with confidence."]}, "run_times": {"this_property": ["r²SCAN single point with electric field gradients, 2 runs (6 atoms, spin-polarised): 26 s (1,210 k-points) and 61 s (2,700 k-points) on 16 vCPUs (Intel Xeon).", "r²SCAN single point (6 atoms, 576 k-points, spin-polarised): 64 s on 4 vCPUs (AMD EPYC).", "Together these used 27 vCPU-minutes."]}}